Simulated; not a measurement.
{"formula": "NiIn3", "space_group": "Pnma", "property": "optical response and colour of a metal", "method": {"name": "r²SCAN", "program": "dft", "known_error": "In our tests on 21 metals, its reflectance near 633 nm missed the measured one by 4 percentage points in the median, but by 19 to 28 in copper, TiN and AuAl₂, and in an earlier test by 38 in VN."}, "notes": ["The spectrum is that of independent particles, without local fields or spin–orbit coupling. The free electrons' damping isn't calculated, but taken as 0.1 eV. The transitions between bands are smeared by 0.1 eV, and their lifetimes, which would smooth peaks and dips, are left out.", "A reflectance is a flat surface's at normal incidence, and the colour is that of its mirror reflection in daylight. They and ε are means over polarisations. The film is free-standing and has that mean ε, and the sunlight is AM1.5G. The sphere is far smaller than the wavelength, and a value for a range is a mean over photon energy. The dip is the lowest clear local minimum from 390 to 750 nm, and its place is only rough.", "The lowest plasmon is taken as the first energy at which ε₁ rises through zero with an ε₂ under 2, or under 5 if that zero is sharp. The strongest peak of energy loss can lie far higher. Over 8 eV ε₁ often grazes zero, so the plasmon can be many eV wide, and another zero could have counted. Its energy hasn't been tested against measurement."], "values": {"unscreened_plasma_energy_of_free_electrons_eV": 5.19, "least_unscreened_plasma_energy_over_polarisations_eV": 4.77, "polarisation_of_plasmon_and_onset": "along b", "lowest_plasmon_eV": 11.88, "interband_onset_eV": null, "reflectance_percent": {"450 nm": 66, "550 nm": 65, "633 nm": 69, "650 nm": 69}, "permittivity_at_633_nm": {"ε1": -14, "ε2": 28}, "dip_in_reflectance": {"wavelength_nm": 520, "reflectance_percent": 63}, "interband_ε2": {"0.5 eV": 75, "0.75 eV": 63, "1 eV": 56, "1.25 eV": 52, "1.5 eV": 42, "2 eV": 27, "3 eV": 20, "5 eV": 4.2}, "plasmonic_quality_−ε1/ε2_at_633_nm": 0.49, "colour_CIELAB": {"L*": 85, "a*": 3, "b*": 0, "C*": 3}, "sunlight_absorbed_by_an_opaque_piece_percent": 29, "daylight_through_a_10_nm_film_percent": 16, "width_of_hyperbolic_range_eV": 0.0, "absorption_of_a_small_sphere_in_water_um2_per_um3": {"400 to 700 nm": 10, "700 to 1350 nm": 2.9}, "mean_interband_ε2_from_800_to_2500_nm": 56}, "structure": {"cell": {"a": 7.142, "b": 8.106, "c": 5.518}, "sites": [["Ni", "4c", 0.136, 0.25, 0.0537], ["In", "4c", 0.493, 0.25, 0.9], ["In", "8d", 0.172, 0.5542, 0.8566]], "relaxed_in": "r²SCAN", "starting_structure": "a calculated one from the Alexandria database"}, "ground_state": {"method": "r²SCAN", "program": "dft", "energy_above_hull_meV_per_atom": 51, "magnetic_order": "none"}, "notes_on_the_results": {"notes": ["The free electrons' plasma energy is 5.19 eV (4.8 along a, 5.6 along b and 5.1 along c). The plasmon is given for light polarised along b, where the crystal conducts best. With the transitions between bands, the lowest plasmon lies at 11.88 eV, where that polarisation's ε₁ rises through zero and ε₂, with the free electrons' part, is 0.36.", "For light polarised along b, the ε₂ of the transitions between bands is already over 1 at 0.3 eV, the lowest energy that is looked at, so no onset is given. A clear window, in which it stays under 1 just above the plasmon, is looked for only where the plasmon lies under 5 eV.", "At 633 nm, depending on the polarisation, it reflects 70% along a, 65% along b and 71% along c, a contrast of 6 points.", "The absorption of a small sphere of it in water has no strong, clear peak between 0.5 and 5 eV, but rises to 72 μm² per μm³ by 5 eV. The sphere's plasmon needs ε₁ near −3.5 and a small ε₂.", "From 0.81 eV to 1.31 eV, ε₁ is negative for one polarisation and positive for another. But to count as hyperbolic it has to be larger in size than ε₂ in both, and no such range is 0.05 eV wide. Within that stretch it comes nearest at 1.12 eV, where ε is 6.1 + 54i along a, −14 + 48i along b and −28 + 60i along c."]}, "run_times": {"this_property": ["r²SCAN single point with independent-particle optics (16 atoms, 200 k-points, 100-point k-mesh for the optics, 228 bands, k·p interpolation between the k-points): 52 s on 16 vCPUs (AMD EPYC)."]}}